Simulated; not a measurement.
{"formula": "Hf3Bi2Te2", "space_group": "C2/m", "property": "optical response and colour of a metal", "method": {"name": "r²SCAN+rVV10", "program": "dft", "known_error": "In our tests on 21 metals, its reflectance near 633 nm missed the measured one by 4 percentage points in the median, but by 19 to 28 in copper, TiN and AuAl₂, and in an earlier test by 38 in VN."}, "notes": ["The spectrum is that of independent particles, without local fields or spin–orbit coupling. The free electrons' damping isn't calculated, but taken as 0.1 eV. The transitions between bands are smeared by 0.1 eV, and their lifetimes, which would smooth peaks and dips, are left out.", "A reflectance is a flat surface's at normal incidence, and the colour is that of its mirror reflection in daylight. They and ε are means over polarisations. The film is free-standing and has that mean ε, and the sunlight is AM1.5G. The sphere is far smaller than the wavelength, and a value for a range is a mean over photon energy. The dip is the lowest clear local minimum from 390 to 750 nm, and its place is only rough.", "The lowest plasmon is taken as the first energy at which ε₁ rises through zero with an ε₂ under 2, or under 5 if that zero is sharp. The strongest peak of energy loss can lie far higher. Over 8 eV ε₁ often grazes zero, so the plasmon can be many eV wide, and another zero could have counted. Its energy hasn't been tested against measurement."], "structure": {"cell": {"a": 13.956, "b": 3.972, "c": 7.07, "beta": 104.93}, "sites": [["Hf", "2a", 0, 0, 0], ["Hf", "4i", 0.2534, 0, 0.8074], ["Bi", "4i", 0.4055, 0, 0.203], ["Te", "4i", 0.1455, 0, 0.3675]], "relaxed_in": "r²SCAN+rVV10", "starting_structure": "a calculated one from the Alexandria database"}, "values": {"unscreened_plasma_energy_of_free_electrons_eV": 3.45, "least_unscreened_plasma_energy_over_polarisations_eV": 1.24, "polarisation_of_plasmon_and_onset": "in the direction in which the crystal conducts best", "lowest_plasmon_eV": 17.32, "interband_onset_eV": null, "reflectance_percent": {"450 nm": 42, "550 nm": 40, "633 nm": 39, "650 nm": 40}, "permittivity_at_633_nm": {"ε1": 7.4, "ε2": 11}, "dip_in_reflectance": {"wavelength_nm": 610, "reflectance_percent": 39}, "interband_ε2": {"0.5 eV": 22, "0.75 eV": 14, "1 eV": 14, "1.25 eV": 14, "1.5 eV": 13, "2 eV": 11, "3 eV": 12, "5 eV": 11}, "colour_CIELAB": {"L*": 70, "a*": -1, "b*": -2, "C*": 2}, "sunlight_absorbed_by_an_opaque_piece_percent": 54, "daylight_through_a_10_nm_film_percent": 34, "width_of_hyperbolic_range_eV": 0.33, "absorption_of_a_small_sphere_in_water_um2_per_um3": {"400 to 700 nm": 13, "700 to 1350 nm": 7.1}, "mean_interband_ε2_from_800_to_2500_nm": 15}, "ground_state": {"method": "r²SCAN+rVV10", "program": "dft", "energy_above_hull_meV_per_atom": 71, "magnetic_order": "none"}, "notes_on_the_results": {"notes": ["The free electrons' plasma energy is 3.45 eV (4.4 along b, 3.9 along a and 1.2 perpendicular to the ab plane). The plasmon is given for light polarised in the direction in which the crystal conducts best. That polarisation's ε₁ first rises through zero at 1.28 eV, but with an ε₂ of 13 that is too damped to count as a plasmon. The lowest zero that is sharp, or has little loss, is the plasmon at 17.32 eV.", "Up to 8 eV, the mean ε₂ of the transitions between bands has a local peak of 14 at 2.6 eV. For light polarised in the direction in which the crystal conducts best, the ε₂ of the transitions between bands is already over 1 at 0.3 eV, the lowest energy that is looked at, so no onset is given. A clear window, in which it stays under 1 just above the plasmon, is looked for only where the plasmon lies under 5 eV.", "At 633 nm, depending on the polarisation, the reflectance runs from 37 to 41%, a contrast of 4 points.", "The absorption of a small sphere of it in water has no strong, clear peak between 0.5 and 5 eV, but rises to 46 μm² per μm³ by 5 eV. The sphere's plasmon needs ε₁ near −3.5 and a small ε₂.", "From 0.44 eV to 0.77 eV the crystal is hyperbolic: ε₁ is negative for one polarisation and positive for another, and in both larger in size than ε₂. The loss matters least at 0.57 eV, where ε is −48 + 31i along b and 15 + 9.2i nearly perpendicular to the ab plane. Its lower end is set by the positive ε₁, and just beyond it ε is 12 + 13i nearly perpendicular to the ab plane. Its upper end is set by the negative ε₁, and just beyond it ε is −19 + 20i along b."]}, "run_times": {"this_property": ["r²SCAN+rVV10 single point with independent-particle optics (7 atoms, 392 k-points, 196-point k-mesh for the optics, 139 bands, k·p interpolation between the k-points): 45 s on 16 vCPUs (AMD EPYC)."]}}